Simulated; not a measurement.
{"material": "amorphous In₅₂Ga₄₈ oxide", "nominal_atomic_percent": {"Ga": 19.2, "In": 20.8, "O": 60.0}, "how_its_cells_were_made": "The learned potential PET-MAD-S 1.6 cooled 6 melts of about 100 atoms (starting temperature 3100 to 3500 K) at 68 to 78 K/ps, with its pressure corrected to DFT's, to 45% of their starting temperature, and then to 300 K in a few ps. VASP, in r²SCAN+rVV10 without spin, then relaxed each glass's atoms and volume at 0 K. Springs kept the hot anions from pairing. So fast a quench leaves more disorder than a real glass has, and the composition may really crystallise or unmix.", "cell": "Number 2 of 5. One cell's values scatter about the glass's.", "atoms_in_the_cell": {"Ga": 19, "In": 21, "O": 60}, "structure": {"method": "A learned potential's quench, last relaxed in r²SCAN+rVV10 by our DFT code.", "cubic_cell_side_angstrom": 10.799, "positions_angstrom": {"Ga": [[3.18, 2.54, 5.5], [3.89, 4.77, 3.92], [6.37, 2.65, 4.96], [1.24, 10.3, 0.32], [3.05, 7.7, 5.79], [2.45, 3.13, 10.55], [9.44, 9.74, 3.69], [7.84, 8.34, 6.83], [6.35, 8.18, 10.0], [3.75, 10.48, 3.69], [9.05, 1.85, 3.89], [0.23, 8.96, 7.44], [6.14, 6.04, 1.83], [1.02, 7.23, 0.08], [9.18, 9.87, 9.68], [5.16, 3.04, 1.53], [10.74, 6.84, 5.25], [9.82, 1.12, 0.9], [3.22, 8.15, 8.67]], "In": [[1.73, 2.5, 2.56], [7.31, 2.17, 10.39], [5.44, 5.76, 6.52], [4.54, 2.79, 8.14], [8.97, 7.49, 1.7], [10.33, 4.18, 10.51], [6.07, 8.46, 4.19], [4.31, 0.08, 9.89], [6.93, 10.54, 1.78], [8.96, 6.89, 9.35], [0.28, 3.86, 5.47], [0.95, 1.52, 8.37], [8.01, 5.19, 4.36], [0.73, 0.68, 5.19], [5.27, 5.38, 9.86], [3.92, 8.28, 1.07], [8.06, 3.83, 7.55], [2.17, 5.18, 8.0], [8.52, 0.84, 6.95], [1.31, 8.34, 2.89], [5.18, 10.55, 6.61]], "O": [[7.81, 5.92, 2.5], [0.98, 3.53, 9.06], [3.78, 6.82, 7.34], [4.91, 4.74, 2.35], [6.04, 4.49, 8.16], [9.28, 2.85, 6.1], [10.39, 8.44, 9.08], [4.3, 6.3, 4.81], [3.53, 4.26, 9.51], [2.67, 1.11, 4.18], [4.52, 7.38, 9.96], [3.59, 4.06, 6.72], [4.04, 9.19, 5.15], [4.7, 3.05, 4.38], [6.7, 6.51, 0.12], [6.22, 1.59, 1.37], [5.56, 10.49, 3.44], [8.47, 2.12, 8.63], [6.57, 1.47, 6.31], [0.7, 5.59, 6.61], [5.66, 1.45, 9.2], [2.75, 1.54, 9.5], [2.7, 9.5, 10.31], [1.41, 2.31, 6.38], [9.13, 4.95, 8.9], [0.28, 8.81, 0.94], [2.91, 9.66, 2.3], [4.61, 9.49, 8.33], [6.82, 4.3, 5.79], [1.2, 3.8, 0.94], [7.11, 7.43, 8.35], [10.0, 5.34, 4.47], [7.66, 3.0, 3.67], [0.83, 0.93, 1.4], [10.19, 6.28, 0.31], [7.09, 6.93, 5.51], [1.89, 6.84, 9.32], [0.03, 2.35, 3.88], [9.75, 8.04, 6.36], [3.86, 1.31, 6.75], [8.31, 9.87, 8.03], [5.61, 9.58, 0.28], [6.11, 3.85, 0.17], [2.25, 7.03, 1.46], [6.81, 9.5, 5.87], [5.33, 7.57, 2.44], [0.11, 0.02, 7.14], [8.26, 8.44, 10.67], [9.14, 2.79, 0.62], [2.27, 3.9, 4.15], [7.85, 8.98, 2.9], [2.02, 8.68, 7.2], [9.01, 0.54, 2.52], [9.15, 0.31, 5.02], [0.48, 9.98, 3.9], [8.3, 0.24, 0.07], [1.64, 7.33, 4.69], [10.06, 7.82, 3.46], [3.45, 2.45, 1.26], [10.74, 0.27, 9.91]]}}, "density": {"method": "The volume that VASP's r²SCAN+rVV10 gave after the learned potential's quench.", "known_error": "It was 4% from the measured density (root mean square) in 45 oxide glasses and dense films.", "g_per_cm3": 6.19}, "thermal_conductivity": {"method": "Calculated by the harmonic theory of Allen and Feldman, in r²SCAN+rVV10 without spin, by our plane-wave PAW DFT code. That relaxed the cell's atoms again at its volume, to 0.003 eV/Å, and found its force constants by perturbation theory, at 500 eV and Γ. They were interpolated to 4×4×4 wavevectors, with the long-ranged forces of the Born charges. A mode's diffusivity sums its couplings to the others by the heat flux, and we gave that sum's delta function a Gaussian's standard deviation of 1.1 meV, which is four spacings of the lower half of the modes. The modes have Bose–Einstein statistics, and the structure is frozen at every temperature. Anharmonicity, the long free paths of sound waves, any electrons' heat and a film's interfaces are left out.", "known_error": "It usually reads low, and it failed its check on films. For about 55 bulk oxide glasses at room temperature, it gave a median 0.8 of the measured value, and 0.65 to 1.1 for eight in ten. About a quarter of those were measured as diffusivities, which we multiplied by our own heat capacities. For 19 oxide and nitride films the median was 0.8 too, but that range was 0.5 to 1.6, and it predicted the changes between one laboratory's films no better than assuming none. In–Zn and In–Ga–Zn oxides read 0.45 to 0.75, and no oxide of Hf or Zr could be checked. Other temperatures are nearly unchecked, and the cold values can be much lower still, as Si₃N₄'s was at 100 K.", "at_300_k_w_per_m_k": 0.756, "along_x_y_and_z_at_300_k_w_per_m_k": [0.764, 0.73, 0.774], "by_temperature_w_per_m_k": {"100 K": 0.422, "150 K": 0.556, "200 K": 0.648, "250 K": 0.711, "300 K": 0.756, "400 K": 0.81, "500 K": 0.839, "600 K": 0.857}}, "dielectric_response": {"method": "Perturbation theory in r²SCAN+rVV10 by our DFT code, on a shifted 2×2×2 mesh, with the ions' part from the harmonic modes at Γ. One soft mode can dominate that part in a cell.", "known_error": "These weren't themselves checked against measurements. In 356 oxide cells both constants were a median 2% above those of a method in VASP, whose static constant erred by about 25% against measured oxides. That one was 1.6 to 1.8 times too high for five of nine films with much La or Zr, and only 0.4 to 0.6 of the four highest measured constants, those of Nb₂O₅, SrTa₂O₆, LaLuO₃ and a bismuth borate.", "electronic_dielectric_constant": 4.05, "static_dielectric_constant": 14.6, "mean_born_charges_e": {"Ga": 2.96, "In": 3.24, "O": -2.07}}, "notes_on_the_results": {"remarks": ["One melt gave no relaxation. The relaxation stalled."]}, "run_times": ["r²SCAN+rVV10 relaxation, perturbation theory with a field and Allen–Feldman sums in our DFT code (100 atoms): 556 s on 16 vCPUs (AMD EPYC)."]}